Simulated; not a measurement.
{"formula": "MgAl2O4", "space_group": "Pnma", "property": "point defect", "of": {"defect": "Al vacancy", "site": ["Al", "4c", 0.0585, 0.25, 0.3834]}, "method": {"name": "HSE06 supercell at one k-point, with the atoms held where r²SCAN left them after a search in PBEsol, and corrected for its size", "program": "VASP 6.6.1, with our DFT code for the band gap and the permittivities, and pydefect 0.10.1 for the correction", "known_error": "This sort of defect wasn't checked systematically, but donors' levels deeper than 0.1 eV were 0.3 eV from measured ones on average, and anion vacancies' 0.5 eV; it binds localised holes less deeply than our study in r²SCAN, by up to 2 eV in the widest gaps."}, "notes": ["Only the nearest neighbours are listed, so longer bonds may be left out.", "The remaining notes are on the crystal's structure and ground state.", "The measured crystal that matches it was made under high pressure, and may be only metastable at normal pressure.", "A real form can lie above another if it is made at high pressure or temperature. DFT can also misrank two forms, as r²SCAN puts rutile above anatase, and hcp Co above bcc.", "The gap in r²SCAN is typically 20 to 30% too narrow, by our tests."], "caution": "Some of these results are doubtful; see the notes after them.", "values": {"host_band_gap_eV": 7.13, "stable_charges": [1, -1, -2, -3], "further_charges_may_be_stable": true, "transition_levels": [{"charges": "+1/-1", "above_valence_band_eV": 1.34, "below_conduction_band_eV": 5.79}, {"charges": "-1/-2", "above_valence_band_eV": 1.4, "below_conduction_band_eV": 5.73}, {"charges": "-2/-3", "above_valence_band_eV": 1.97, "below_conduction_band_eV": 5.16}]}, "structure": {"cell": {"a": 8.661, "b": 2.784, "c": 9.932}, "sites": [["Mg", "4c", 0.2451, 0.25, 0.1524], ["Al", "4c", 0.0585, 0.25, 0.3834], ["Al", "4c", 0.0868, 0.25, 0.8967], ["O", "4c", 0.0883, 0.25, 0.5706], ["O", "4c", 0.2992, 0.25, 0.8315], ["O", "4c", 0.3799, 0.25, 0.5292], ["O", "4c", 0.4638, 0.25, 0.2838]], "relaxed_in": "r²SCAN", "starting_structure": "a measured one from the Crystallography Open Database"}, "ground_state": {"method": "r²SCAN", "program": "our DFT code", "energy_above_hull_meV_per_atom": 90, "magnetic_order": "none"}, "notes_on_the_results": {"notes": ["Charges from +1 to −3 were calculated, in a supercell of 112 atoms whose images lie 10.3 Å apart. There, at one mean-value k-point, away from Γ, VASP relaxed 44 defect structures with PBEsol, and then, with r²SCAN, the best at each charge that the defect held. A relaxation stops, often at its first step in the second functional, once it is predicted to gain under 4 meV more in the first or 8 meV in the second, and that gain is counted. One that runs out of steps may have up to 50 meV left. The size correction (after Kumagai and Oba) uses a static permittivity of 12 to 20 by axis. Of two sites it is on the one that is lowest at a charge of −3, by 0.82 eV in PBEsol. Its other charges were started only there, and on another site its levels may differ.", "VASP then ran HSE06 on five of the defect's structures and on the perfect cell, with the atoms held. Those are the states that were stable in r²SCAN or might become so, and the hybrid hasn't tested any other charge. The valence-band top is the perfect cell's highest level, moved by r²SCAN's step from its k-point to the true top, and the gap of 7.1 eV is HSE06's by our DFT code.", "As the Fermi level rises through the gap, the defect's charge goes from +1 to −1, then −2, then −3. (+1/−1) lies 1.34 eV above the valence-band top and 5.79 eV below the conduction-band bottom. It takes more than one electron at once (negative U), and there the charge 0 lies 0.14 eV higher. (−1/−2) lies 1.40 eV above the valence-band top and 5.73 eV below the conduction-band bottom. (−2/−3) lies 1.97 eV above the valence-band top and 5.16 eV below the conduction-band bottom.", "Counting from the valence-band top, the study from r²SCAN's energies, in the same gap, has (+1/−2) unsettled at 1.07 eV; (−2/−3) at 2.94 eV. That study's energy at a charge of −2 isn't plain r²SCAN's, whose self-interaction tends to spread a carrier. The trapped hole's energy is taken from its orbital, as calculated in the same structure without that carrier.", "At a charge of −3, its 6 nearest O (at first 1.85 to 1.94 Å away) move about 0.2 Å outwards. At a charge of −2, with one unpaired electron and 74% of the atoms' spin on one O, its 6 nearest O (at first 1.85 to 1.94 Å away) move about 0.2 Å outwards. At a charge of −1, its 6 nearest O (at first 1.85 to 1.94 Å away) move by up to 0.3 Å outwards and 0.3 Å inwards, and two O have formed a bond of 1.55 Å. At a charge of +1, one O atom nearby moves 1.7 Å, into the empty site, and then has 2 O at 1.48 Å.", "At a charge of +1, HSE06 leaves a force of 1.3 eV/Å, net of any in the perfect cell, on an atom, so that state might gain up to some tenths of an eV by relaxing. With self-interaction taken out, the study in r²SCAN traps a hole 2.94 eV from the valence-band top, at a charge of −2. Methods can differ by half an eV or more on such a carrier, even on one structure.", "At a charge of +1 at least one starting structure didn't settle, or rearranged the whole cell, and is left out. At a charge of −1 or above, the vacancy's holes can bond the anions around it in many ways. So further starting structures brought those anions together, or moved one towards the empty site. The most promising new structures, if any, were also relaxed in r²SCAN, and count where it finds them clearly lower. A still lower one isn't ruled out.", "The study in r²SCAN has these doubts, which the hybrid hasn't tested. With the Fermi level at the conduction-band bottom, Mg on Al's site and a distant vacancy of Mg together cost 1.6 eV less, so there this vacancy may turn into such a pair.", "HSE06 often makes so wide a gap too narrow, by a few tenths of an eV or, in the widest, by over 2 eV, so levels may lie further from one edge or both than is given, and one just inside the true gap may be missed.", "The remaining notes are on the crystal's structure and ground state.", "The crystal lies 90 meV per atom above another structure of this formula, a measured one (COD 9005807) in space group Fd-3m."]}, "run_times": {"this_property": ["Our DFT code, r²SCAN single point (28 atoms, 40 k-points): 9 s on 4 vCPUs (AMD EPYC).", "Our DFT code, HSE06 single point (28 atoms, 24 k-points): 32 s on 16 vCPUs (AMD EPYC).", "Our DFT code, r²SCAN single point with band energies (28 atoms, 108 k-points, bands at 4 k-points): 39 s on 4 vCPUs (Intel Xeon).", "Our DFT code, r²SCAN DFPT Γ-point phonons, permittivity and Born charges with their ground state (28 atoms, 40 k-points, further k-points of its own for the field's response): 45 s on 16 vCPUs (AMD EPYC).", "pydefect, finite-size charge corrections, 56 runs: 2 to 6 s each on 4 vCPUs, summing to 2.4 min.", "Its runs, timed or not, include those on the perfect crystal, and the semilocal search for the defect's structures."]}}